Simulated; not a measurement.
{"formula": "Ba3MoO6", "space_group": "C2/m", "property": "surface energy and band edges", "of": {"face": "(1 1 -1)", "terminations": ["O, with BaMoO2 at 0.42 Å beneath it as cut", "O, with Ba at 0.24 Å beneath it as cut"]}, "method": {"name": "r²SCAN on a slab, with HSE06 for the band edges that are marked so", "program": "dft", "known_error": "In our tests on ten faces, ionisation energies were on average 0.4 eV off in HSE06 and 0.8 in r²SCAN, and up to 1.1 and 1.7 too low (MgO), and seven faces' affinities 0.3 and 0.4 eV off on average, and up to 0.9 and 1.2; the surface energy is untested."}, "notes": ["The cut breaks 15.6 Ba–O (2.58 to 3.14 Å) and 2.6 Mo–O (1.93 Å) bonds per nm², besides 2.6 Ba–O (3.37 Å) contacts, for the two new faces together.", "The slab's two sides differ, so its energy and stress are their means, and any pair of numbers is in the order of the terminations.", "The slab is bare and stoichiometric. A learned potential (PET-OMat) chose its cut and starting positions, from which r²SCAN relaxed it, with its middle held. A reconstruction may have been missed.", "The remaining notes are on the crystal's structure and ground state.", "The gap in r²SCAN is typically 20 to 30% too narrow, by our tests."], "caution": "Some of these results are doubtful; see the notes after them.", "values": {"mean_surface_energy_J_per_m2": 0.57, "ionisation_energy_eV": [5.05, 3.98], "electron_affinity_eV": [2.7, 1.62], "ionisation_energy_hse06_eV": [5.74, 4.64], "electron_affinity_hse06_eV": [2.42, 1.32], "mean_tensile_surface_stress_averaged_over_directions_N_per_m": 0.4, "outer_atoms_move_out_from_slab_middle_A": [{"O": 0.71}, {"O": -0.08}]}, "structure": {"cell": {"a": 10.503, "b": 6.09, "c": 6.315, "beta": 123.38}, "sites": [["Ba", "2a", 0, 0, 0], ["Ba", "4i", 0.243, 0, 0.7273], ["Mo", "2d", 0, 0.5, 0.5], ["O", "4i", 0.2956, 0, 0.1995], ["O", "8j", 0.0588, 0.277, 0.3523]], "relaxed_in": "r²SCAN", "starting_structure": "a calculated one from the Alexandria database", "slab": {"atoms": 50, "thickness_A": 21.9, "surface_cell": {"a": 6.07, "b": 6.34, "gamma": 90.1}}}, "ground_state": {"method": "r²SCAN", "program": "dft", "energy_above_hull_meV_per_atom": 26, "magnetic_order": "none"}, "notes_on_the_results": {"notes": ["Relaxing moves O atoms by up to 1.5 Å, so the values are of a face that has rearranged, and may no longer end as it was cut."]}, "run_times": {"this_property": ["The learned potential PET-OMat, first guess at the structure, which DFT may not use (10 atoms): 8 s on 4 vCPUs (Intel Xeon).", "The learned potential PET-OMat, screening and relaxations of candidate slabs, 4 runs (at most 128 atoms): from 1.8 min (1 face) to 6.9 min (13 faces) on 16 vCPUs (Intel Xeon), summing to 14 min.", "r²SCAN single point, 10 runs: from 17 s (30 atoms, 16 k-points, cell with vacuum) to 5.9 min (80 atoms, 54 k-points, cell with vacuum) on 16 vCPUs (AMD EPYC), summing to 11 min.", "r²SCAN single point, 5 runs: from 8 s (10 atoms, 96 k-points) to 21 s (30 atoms, 4 k-points, cell with vacuum) on 4 vCPUs (AMD EPYC), summing to 70 s.", "r²SCAN relaxation in a fixed cell, 5 runs (cell with vacuum): from 18 s (30 atoms, 9 k-points, 7 steps) to 43 s (50 atoms, 9 k-points, 10 steps) on 16 vCPUs (AMD EPYC), summing to 2.7 min.", "r²SCAN single point with band energies, 2 runs (50 atoms, 16 k-points, bands at 20 k-points, cell with vacuum): 55 to 60 s each on 16 vCPUs (AMD EPYC).", "r²SCAN single point with band energies, 2 runs (10 atoms, bands at 1 k-point): 5 s (48 k-points) and 6 s (60 k-points) on 4 vCPUs (AMD EPYC).", "HSE06 single point with band energies (10 atoms, 60 k-points, bands at 5 k-points): 18 s on 16 vCPUs (AMD EPYC).", "HSE06 single point, 2 runs (30 atoms, 4 k-points, cell with vacuum): 3.1 to 4.1 min each on 16 vCPUs (AMD EPYC).", "Together these used 10 vCPU-hours.", "These runs were for 4 cuts of its faces together."]}}